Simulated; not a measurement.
{"formula": "Sr3GeN3", "space_group": "R-3", "property": "elastic stiffness", "method": {"name": "r²SCAN, from the stresses under strains of about 1% with the atoms relaxed, at 0 K", "program": "dft", "known_error": "In our tests of r²SCAN on semiconductors and insulators without moments, the bulk modulus was typically 6% from the measured one (167 crystals), and the shear modulus 4%, mostly too high (57)."}, "notes": ["The constants are the independent ones, in Voigt's notation, with x along a and y in the plane of a and b.", "The first three moduli are a polycrystal's, as Hill's means of Reuss's and Voigt's bounds, and they give the sound speeds and the Debye temperature. The hydrostatic bulk modulus is a single crystal's, in the limit of zero pressure. The minimum conductivity is Cahill's estimate of what vibrations alone would carry in the same solid fully disordered, at high temperature, and isn't the crystal's.", "An elastically stable crystal can still have unstable vibrations."], "caution": "The crystal's structure or ground state is in some doubt; see the notes after the results.", "values": {"bulk_modulus_GPa": 69.8, "shear_modulus_GPa": 42.3, "young_modulus_GPa": 106, "poisson_ratio": 0.25, "elastically_stable": true, "elastic_constants_GPa": {"C11": 134, "C12": 44.0, "C13": 42.8, "C33": 106, "C44": 44.1, "C14": -5.9, "C15": -3.3}, "density_g_per_cm3": 4.73, "hydrostatic_bulk_modulus_GPa": 69.4, "bulk_modulus_bounds_GPa": [69.4, 70.3], "shear_modulus_bounds_GPa": [41.7, 42.9], "universal_anisotropy_index": 0.16, "bulk_over_shear_modulus": 1.65, "young_moduli_along_x_y_z_GPa": [109, 109, 85.2], "linear_compressibilities_along_x_y_z_per_TPa": [4.16, 4.16, 6.09], "longitudinal_sound_speed_km_per_s": 5.16, "transverse_sound_speed_km_per_s": 2.99, "mean_sound_speed_km_per_s": 3.32, "debye_temperature_K": 371, "minimum_lattice_thermal_conductivity_W_per_m_K": 0.87}, "structure": {"cell": {"a": 9.677, "c": 9.803}, "sites": [["Sr", "18f", 0.0504, 0.2801, 0.1723], ["Ge", "6c", 0, 0, 0.3698], ["N", "18f", 0.0408, 0.2051, 0.6927]], "relaxed_in": "r²SCAN", "starting_structure": "a calculated one from the Open Quantum Materials Database"}, "ground_state": {"method": "r²SCAN", "program": "dft", "energy_above_hull_meV_per_atom": 0, "magnetic_order": "none"}, "notes_on_the_results": {"notes": ["The remaining notes are on the crystal's structure and ground state.", "In r²SCAN, a gap as narrow as this crystal's is often half the real one, or less."]}, "run_times": {"this_property": ["r²SCAN relaxation in a fixed cell for the elastic constants, 4 runs (14 atoms, 11×11×11 k-mesh, 5 steps): 4.9 to 7.2 min each on 16 vCPUs (AMD EPYC), summing to 23 min."]}}